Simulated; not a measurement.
{"formula": "SnO2", "crystal": "SnO2", "space_group": "P4_2/mnm", "property": "how much a point defect lowers the lattice thermal conductivity", "of": {"defect": "a vacancy on O's site", "site": "4f (0.3058, 0.3058, 0)", "charge": 0, "unpaired_electrons": 0, "masses_amu": {"O": 16.0}, "1e20_per_cm3_as_percent_of_the_atoms": 0.12}, "series": ["Defects on O's site in SnO2, at a charge of 0, as scatterers of heat", "A vacancy on O's site in SnO2, at each charge, as a scatterer of heat", "A vacancy on O's site in different crystals, at a charge of 0, as a scatterer of heat"], "method": {"programs": "VASP 6.6.1 for the forces, phono3py 4.13 for three-phonon scattering and the Boltzmann equation, FourPhonon 1.3 for four-phonon scattering, and our own scripts for the sum over the three lowest branches, isotope scattering (by Tamura's formula), relaxations, force constants and T-matrix", "steps": ["The defect was relaxed in r²SCAN from only 3 starting structures, which ended within 0.01 eV of each other, and the lowest was kept, so a lower structure may have been missed. Its charge and spin were chosen to give a closed shell, and we haven't checked that this charge is the stable one at any Fermi level.", "It was relaxed in r²SCAN in supercells of 72 and 192 sites, and from r²SCAN's structure in HSE06 and in PBEsol in 72, each at that method's own lattice constants. Its distances and stretching constants are given for the large supercell in r²SCAN, and for the small one in the other two.", "In each of those, force constants were calculated for the first neighbours of the vacant site, and for any far-moved or spin-bearing atoms and their neighbours, by moves of ±0.02 Å, with symmetry used for equivalent atoms. In r²SCAN's small supercell that was done for the nearest 16 atoms, out to about the second neighbours, and every method takes the outer ones' part from there. HSE06 and PBEsol take the change from the small supercell to the large one from r²SCAN. Further out, to about 9 Å, the change in the force constants comes from the defect's strain and the pure crystal's third-order constants.", "Each phonon's rate of scattering is the T-matrix's, which holds to all orders for one defect in an endless crystal (after Mingo and others, 2010). It's averaged over the defect's orientations, multiplied by the concentration, and added to the phonon's other rates. A rate that is given for a frequency is a weighted mean over the phonons within about 12% of it, each scaled to it as the fourth power (or within about 20% and as the square, for the pure crystal's). So near a sharp resonance it can be far from the rate at that very frequency. Mass and bonds interfere, so their separate parts don't add up to the whole. A resonance here is a frequency at which one scattering channel's phase shift rises through an odd multiple of π/2, where that channel scatters as strongly as it can. It may be sharp or very broad, and is counted only if the shift goes on by at least 0.1π before it falls back. The shifts are found with the crystal's spectrum smoothed over about 0.2% of its highest frequency, so a resonance that needs a sharper feature of that spectrum, such as a flat band's edge, isn't counted. In 200 tests on coarser grids of frequencies and wavevectors, 96% gave the same result within 3%. In the others the lowest resonance moved by up to 60%, or was found on only one grid.", "The pure crystal was relaxed in each method, at 0 K and with no thermal expansion. HSE06's was relaxed in r²SCAN with the hybrid's change in the forces and stress added, as found in a supercell of 72 atoms.", "Its harmonic force constants come from moving each atom by ±0.02 Å, in r²SCAN in a supercell of 192 atoms. HSE06's and PBEsol's are those, plus the method's own difference from r²SCAN in 72 atoms. Each supercell has one k-point, away from Γ, and a cutoff of 420 eV. The dipoles' long-range part has VASP's Born charges in PBEsol, and the electronic permittivity in r²SCAN from our DFT code. It's multiplied by 1.06 in HSE06 and 0.89 in PBEsol, as fitted to their distant force constants.", "Its third- and fourth-order constants were fitted to the forces in small, randomly shaken supercells, in r²SCAN and in PBEsol. HSE06 has no fit of its own. It takes r²SCAN's, with the third order multiplied by 1.00, the ratio of the two methods' cubic forces in one shaken supercell.", "The conductivity is the lattice's alone, with three-phonon, four-phonon and natural isotope scattering, and is a mean over directions unless one is named. Relaxation times were summed over a mesh of 7,225 wavevectors, except in the three lowest branches, which our own script summed over 6,000 distinct ones that crowd towards Γ. There the three- and four-phonon rates are interpolated, with the three-phonon ones near Γ calculated on meshes two and four times as fine. For longer waves than were calculated, both are taken to fall as the square of the frequency. What the full solution of the Boltzmann equation adds to the relaxation times' result was taken from a mesh of 1,053 wavevectors, and the tunnelling between branches was added."], "known_error": "This method missed our pass mark against measurements at 300 K. For 11 impurities that give few free carriers, r²SCAN's added thermal resistivity is typically off by a factor of 1.6, either way, where the mark was 1.5. The worst three are off by 2.5 to 3, and the conductivity itself typically by 22%. Of 21 pairs of their samples that differ clearly, 15 are in the right order. A twelfth impurity gave no result. No oxide is in that check. The change in the force constants is cut off beyond the nearest atoms, in every method alike. Against r²SCAN's own forces for a frozen sound wave, on ten dopants, that put the bonds' part of the scattering off by about 10% in the middle of the acoustic band, and by a typical factor of 1.5 (2.7 at worst) at the lowest frequencies tested, either way. Against published calculations of 12 defects, r²SCAN's added resistivity is within 40% for nine. For three shallow dopants it's about two to four times smaller than theirs, which we haven't explained."}, "results": {"r²SCAN": {"mean_conductivity_at_300_K_W_per_m_K": {"pure": 47.4, "1e17 per cm³": 47.3, "1e18 per cm³": 46.8, "1e19 per cm³": 42.9, "1e20 per cm³": 28.6, "1e21 per cm³": 11.7}, "defects_per_cm3_that_lower_it_by": {"a tenth": 1.1e+19, "half": 1.8e+20}, "with_1e20_defects_per_cm3": {"fall_at_300_K_percent": 40, "added_thermal_resistivity_at_300_K_m_K_per_kW": 14, "other_conductivities_W_per_m_K": {"across c, at 300 K": {"pure": 41.5, "with_defects": 25.1}, "along c, at 300 K": {"pure": 59.2, "with_defects": 35.5}, "at 200 K": {"pure": 80.8, "with_defects": 39.9}, "at 400 K": {"pure": 33.2, "with_defects": 22.3}, "at 600 K": {"pure": 20.8, "with_defects": 15.7}, "with boundaries that limit free paths to 20 nm, at 300 K": {"pure": 12.1, "with_defects": 9.92}, "with boundaries that limit free paths to 100 nm, at 300 K": {"pure": 23.9, "with_defects": 16.0}, "with boundaries that limit free paths to 1000 nm, at 300 K": {"pure": 37.8, "with_defects": 21.9}}, "below_which_half_of_the_heat_is_carried_by_relaxation_times_at_300_K": {"frequency_THz": {"pure": 3.1}, "free_path_nm": {"pure": 80}}, "mean_scattering_rates_of_phonons_at_300_K_per_ns": {"1.5 THz": {"by_the_defects": 13, "in_the_pure_crystal": 15}, "2 THz": {"by_the_defects": 180, "in_the_pure_crystal": 26}, "3 THz": {"by_the_defects": 67, "in_the_pure_crystal": 52}, "4 THz": {"by_the_defects": 66, "in_the_pure_crystal": 90}, "6 THz": {"by_the_defects": 47, "in_the_pure_crystal": 170}, "8 THz": {"by_the_defects": 66, "in_the_pure_crystal": 230}}}, "lowest_resonance": {"frequency_THz": 2.0}, "the_neighbours_of_the_empty_site": [{"to": "3 Sn", "distance_Å": 2.02}, {"to": "1 O", "distance_Å": 2.63}], "O's_neighbours_in_the_pure_crystal": [{"to": "3 Sn", "distance_Å": 2.07, "stretching_constant_eV_per_Å2": 7.8}, {"to": "1 O", "distance_Å": 2.62, "stretching_constant_eV_per_Å2": 4.7}]}, "HSE06": {"mean_conductivity_at_300_K_W_per_m_K": {"pure": 47.9, "1e17 per cm³": 47.9, "1e18 per cm³": 47.3, "1e19 per cm³": 43.3, "1e20 per cm³": 28.8, "1e21 per cm³": 11.7}, "defects_per_cm3_that_lower_it_by": {"a tenth": 1e+19, "half": 1.8e+20}, "with_1e20_defects_per_cm3": {"fall_at_300_K_percent": 40, "added_thermal_resistivity_at_300_K_m_K_per_kW": 14, "other_conductivities_W_per_m_K": {"across c, at 300 K": {"pure": 41.7, "with_defects": 25.1}, "along c, at 300 K": {"pure": 60.4, "with_defects": 36.1}, "at 200 K": {"pure": 82.1, "with_defects": 40.2}, "at 400 K": {"pure": 33.6, "with_defects": 22.6}, "at 600 K": {"pure": 21.0, "with_defects": 15.8}, "with boundaries that limit free paths to 20 nm, at 300 K": {"pure": 12.4, "with_defects": 10.2}, "with boundaries that limit free paths to 100 nm, at 300 K": {"pure": 24.1, "with_defects": 16.3}, "with boundaries that limit free paths to 1000 nm, at 300 K": {"pure": 38.1, "with_defects": 22.1}}, "below_which_half_of_the_heat_is_carried_by_relaxation_times_at_300_K": {"frequency_THz": {"pure": 3.1}, "free_path_nm": {"pure": 83}}, "mean_scattering_rates_of_phonons_at_300_K_per_ns": {"1.5 THz": {"by_the_defects": 19, "in_the_pure_crystal": 14}, "2 THz": {"by_the_defects": 190, "in_the_pure_crystal": 25}, "3 THz": {"by_the_defects": 65, "in_the_pure_crystal": 51}, "4 THz": {"by_the_defects": 65, "in_the_pure_crystal": 90}, "6 THz": {"by_the_defects": 46, "in_the_pure_crystal": 170}, "8 THz": {"by_the_defects": 71, "in_the_pure_crystal": 220}}}, "lowest_resonance": {"frequency_THz": 1.8}, "the_neighbours_of_the_empty_site": [{"to": "2 Sn", "distance_Å": 2.0}, {"to": "1 Sn", "distance_Å": 2.04}, {"to": "1 O", "distance_Å": 2.63}], "O's_neighbours_in_the_pure_crystal": [{"to": "3 Sn", "distance_Å": 2.06, "stretching_constant_eV_per_Å2": 7.6}, {"to": "1 O", "distance_Å": 2.61, "stretching_constant_eV_per_Å2": 5.0}]}, "PBEsol": {"mean_conductivity_at_300_K_W_per_m_K": {"pure": 38.6, "1e17 per cm³": 38.6, "1e18 per cm³": 38.0, "1e19 per cm³": 34.3, "1e20 per cm³": 22.5, "1e21 per cm³": 8.78}, "defects_per_cm3_that_lower_it_by": {"a tenth": 8.7e+18, "half": 1.6e+20}, "with_1e20_defects_per_cm3": {"fall_at_300_K_percent": 42, "added_thermal_resistivity_at_300_K_m_K_per_kW": 19, "other_conductivities_W_per_m_K": {"across c, at 300 K": {"pure": 33.7, "with_defects": 19.6}, "along c, at 300 K": {"pure": 48.3, "with_defects": 28.3}, "at 200 K": {"pure": 65.4, "with_defects": 31.0}, "at 400 K": {"pure": 27.1, "with_defects": 17.7}, "at 600 K": {"pure": 16.9, "with_defects": 12.4}, "with boundaries that limit free paths to 20 nm, at 300 K": {"pure": 10.9, "with_defects": 8.85}, "with boundaries that limit free paths to 100 nm, at 300 K": {"pure": 20.7, "with_defects": 13.6}, "with boundaries that limit free paths to 1000 nm, at 300 K": {"pure": 31.4, "with_defects": 17.7}}, "below_which_half_of_the_heat_is_carried_by_relaxation_times_at_300_K": {"frequency_THz": {"pure": 3.0}, "free_path_nm": {"pure": 68}}, "mean_scattering_rates_of_phonons_at_300_K_per_ns": {"1.5 THz": {"by_the_defects": 55, "in_the_pure_crystal": 19}, "2 THz": {"by_the_defects": 200, "in_the_pure_crystal": 33}, "3 THz": {"by_the_defects": 72, "in_the_pure_crystal": 65}, "4 THz": {"by_the_defects": 61, "in_the_pure_crystal": 110}, "6 THz": {"by_the_defects": 66, "in_the_pure_crystal": 170}, "8 THz": {"by_the_defects": 69, "in_the_pure_crystal": 310}}}, "lowest_resonance": {"frequency_THz": 1.8}, "the_neighbours_of_the_empty_site": [{"to": "2 Sn", "distance_Å": 2.04}, {"to": "1 Sn", "distance_Å": 2.07}, {"to": "1 O", "distance_Å": 2.62}], "O's_neighbours_in_the_pure_crystal": [{"to": "3 Sn", "distance_Å": 2.07, "stretching_constant_eV_per_Å2": 7.3}, {"to": "1 O", "distance_Å": 2.61, "stretching_constant_eV_per_Å2": 4.4}]}}, "agreement": "At 300 K, 1e20 of these defects per cm³ lower the mean conductivity by 40% in r²SCAN, 40% in HSE06 and 42% in PBEsol. So the methods roughly agree on the added resistivity, whose largest value is 1.34 times the smallest. The lowest resonance is at 2.0 THz in r²SCAN, 1.8 THz in HSE06 and 1.8 THz in PBEsol.", "structure": {"host": {"cell_in_Å": {"r²SCAN": {"a": 4.765, "c": 3.207}, "HSE06": {"a": 4.756, "c": 3.194}, "PBEsol": {"a": 4.772, "c": 3.216}}, "sites_in_r²SCAN": [["Sn", "2a", 0.0, 0.0, 0.0], ["O", "4f", 0.3058, 0.3058, 0.0]], "starting_structure": "a measured one from the Crystallography Open Database"}, "nearby_atoms_in_r²SCAN_in_Å_from_the_empty_site_with_x_along_a_and_y_in_the_plane_of_a_and_b": [["Sn", 0.89, 0.89, 1.57], ["Sn", 0.89, 0.89, -1.57], ["Sn", -1.43, -1.43, 0.0], ["O", 1.86, 1.86, 0.0], ["O", -0.5, -2.35, 1.6], ["O", -2.35, -0.5, 1.6], ["O", -0.5, -2.35, -1.6], ["O", -2.35, -0.5, -1.6], ["O", -0.56, 2.37, 1.59], ["O", 2.37, -0.56, 1.59], ["O", -0.56, 2.37, -1.59], ["O", 2.37, -0.56, -1.59], ["O", -0.01, -0.01, 3.22], ["O", -0.01, -0.01, -3.22], ["O", 1.86, -2.92, 0.0], ["O", -2.92, 1.86, 0.0]]}, "notes": {"on all the methods": ["These values are for this defect alone, spread at random, with no clusters or precipitates. The higher concentrations may be far more than the crystal can dissolve.", "Spin–orbit coupling is left out.", "In r²SCAN, the added resistivity at 1e20 per cm³ changes by 2.2% without the finest mesh of wavevectors, by relaxation times, and by 2.3% if the second neighbours' own force constants come from the strain alone.", "The pure crystal's own force constants and scattering rates were calculated once beforehand, in 563 core-hours, which the runs below leave out."]}, "run_times": ["r²SCAN relaxation in VASP, 3 runs (71 atoms): 541 to 777 s each on 16 vCPUs (AMD EPYC).", "r²SCAN force constants in VASP, 2 runs (71 atoms): 1,815 to 2,578 s each on 16 vCPUs (AMD EPYC, Intel Xeon).", "the change in the force constants, and the supercell's stability, 4 runs: 1 to 2 s each on 4 vCPUs (AMD EPYC, Intel Xeon).", "r²SCAN relaxation in VASP (191 atoms): 2,406 s on 32 vCPUs (AMD EPYC).", "r²SCAN force constants in VASP, 3 runs (191 atoms): 3,257 to 4,412 s each on 32 vCPUs (AMD EPYC).", "the T-matrix, and the Boltzmann equation in phono3py, 3 runs: 209 to 256 s each on 16 vCPUs (AMD EPYC, Intel Xeon).", "the scattering's phase shifts, for any resonances, 3 runs: 60 to 117 s each on 16 vCPUs (AMD EPYC, Intel Xeon).", "HSE06 relaxation in VASP (71 atoms): 687 s on 32 vCPUs (AMD EPYC).", "HSE06 force constants in VASP, 3 runs (71 atoms): 1,175 to 1,778 s each on 32 vCPUs (AMD EPYC).", "PBEsol relaxation in VASP (71 atoms): 289 s on 16 vCPUs (AMD EPYC).", "PBEsol force constants in VASP (71 atoms): 491 s on 16 vCPUs (Intel Xeon)."]}